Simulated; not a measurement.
{"formula": "Sn(IO3)4", "space_group": "P-1", "property": "effective masses", "method": {"name": "r²SCAN+rVV10 without spin–orbit coupling or phonons, as the bare bands' conductivity masses, averaged over each edge's carriers at 300 K", "program": "The DFT code and BoltzTraP2 26.3.1", "known_error": "In our tests against HSE06 with spin–orbit coupling, r²SCAN's mean masses were 8% off for the electrons of 12 semiconductors and 13% off for the holes of nine, which were mostly too light."}, "notes": ["A carrier's mass is the harmonic mean over directions.", "The distance to the next band is the least at one k-point, among the states within 0.1 eV of the edge.", "Spin–orbit coupling on its heavy atoms can change the masses markedly.", "Coordinates of k are in the reciprocal axes of the conventional cell.", "The remaining notes are on the crystal's structure and ground state.", "The gap in r²SCAN+rVV10 is typically 20 to 30% too narrow, by our tests."], "values": {"electron_mass_mₑ": 0.96, "electron_masses_by_direction_mₑ": {"at 13° from the normal to the ab plane": 0.65, "at 18° from [110]": 0.97, "at 4° from [1−10]": 1.7}, "electron_mass_within_layers_mₑ": 1.2, "electron_density_of_states_mass_mₑ": 1.5, "effective_density_of_conduction_states_at_300_K_per_cm3": 4.8e+19, "conduction_bottom_at": "near k = (0.3, 0.48, −0.03)", "distance_to_the_next_conduction_band_eV": 0.71, "hole_mass_mₑ": 2.4, "hole_masses_by_direction_mₑ": {"at 14° from [10−1]": 1.6, "at 25° from b": 2.4, "at 30° from a": 4.8}, "hole_mass_within_layers_mₑ": 2.9, "hole_density_of_states_mass_mₑ": 2.5, "effective_density_of_valence_states_at_300_K_per_cm3": 9.9e+19, "valence_top_at": "zone-boundary point k = (0, 0.5, 0.5)", "distance_to_the_next_valence_band_eV": 0.28}, "structure": {"cell": {"a": 5.054, "b": 6.196, "c": 8.338, "alpha": 88.43, "beta": 88.81, "gamma": 89.26}, "sites": [["Sn", "1a", 0, 0, 0], ["I", "2i", 0.0142, 0.2946, 0.6544], ["I", "2i", 0.4969, 0.2293, 0.2598], ["O", "2i", 0.1435, 0.2515, 0.8605], ["O", "2i", 0.1585, 0.563, 0.6209], ["O", "2i", 0.2143, 0.0563, 0.2], ["O", "2i", 0.2672, 0.1377, 0.5533], ["O", "2i", 0.3057, 0.7996, 0.9261], ["O", "2i", 0.3479, 0.4818, 0.2094]], "relaxed_in": "r²SCAN+rVV10", "starting_structure": "a measured one from the Crystallography Open Database"}, "ground_state": {"method": "r²SCAN+rVV10", "program": "dft", "energy_above_hull_meV_per_atom": 4, "magnetic_order": "none"}, "run_times": {"this_property": ["r²SCAN+rVV10 single point with band energies, 5 runs (17 atoms, 36 k-points): from 13 s (bands at 255 k-points) to 19 s (bands at 320 k-points) on 16 vCPUs (AMD EPYC), summing to 79 s.", "r²SCAN+rVV10 single point with band energies (17 atoms, 36 k-points, bands at 1 k-point): 13 s on 4 vCPUs (AMD EPYC).", "BoltzTraP2, band interpolation and Boltzmann transport (17 atoms, 5 bands, 600 irreducible k-points): 7 s on 4 vCPUs (Intel Xeon).", "Together these used 22 vCPU-minutes."]}}